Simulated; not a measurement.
{"formula": "Bi2NiScO6", "space_group": "Pc", "property": "altermagnetism and spin splitting", "method": {"name": "r²SCAN+U (U = 2.4 eV on Ni)", "program": "dft", "known_error": "Its classing of a given order agreed with a second analysis for all 137 antiferromagnets in our tests, and r²SCAN overstated the largest splitting by 40% in the one metal that we set against photoemission (Yang et al., arXiv:2405.12575)."}, "notes": ["These values belong to the calculated collinear order, which may well not be the real one, and another order would have others.", "The remaining notes are on the crystal's structure and ground state.", "In our tests on oxides of divalent Mn or Ni, the gap in r²SCAN with a U was mostly too narrow, by up to 1.8 eV.", "r²SCAN+U can choose the wrong magnetic order, or give one to a crystal that really has none."], "values": {"is_altermagnet": true, "largest_spin_moment_within_a_sphere_μB": 1.7, "wave_type": "d", "mean_splitting_in_the_top_1_eV_of_filled_states_eV": 0.037, "mean_splitting_in_the_bottom_1_eV_of_empty_states_eV": 0.029, "largest_splitting_in_those_filled_states_eV": 0.171, "is_clearly_below_other_sorts_of_order": null, "best_other_order_less_best_altermagnet_meV_per_magnetic_atom": 4.7}, "structure": {"cell": {"a": 5.439, "b": 5.808, "c": 9.57, "beta": 124.55}, "sites": [["Bi", "2a", 0, 0.1926, 0], ["Bi", "2a", 0.4558, 0.2934, 0.4772], ["Ni", "2a", 0.7171, 0.255, 0.2279], ["Sc", "2a", 0.2192, 0.2488, 0.7326], ["O", "2a", 0.0838, 0.0745, 0.269], ["O", "2a", 0.3388, 0.4399, 0.1768], ["O", "2a", 0.4477, 0.0374, 0.6558], ["O", "2a", 0.5966, 0.2895, 0.9811], ["O", "2a", 0.8481, 0.1955, 0.4745], ["O", "2a", 0.9465, 0.4209, 0.7888]], "relaxed_in": "r²SCAN+U (U = 2.4 eV on Ni)", "starting_structure": "a calculated one from the Alexandria database"}, "ground_state": {"method": "r²SCAN+U", "program": "dft", "energy_above_hull_meV_per_atom": 85, "magnetic_order": "antiferromagnetic"}, "notes_on_the_results": {"notes": ["In the calculated order, spins are parallel out to 5.44 Å, and opposed in all of the Ni–Ni pairs at 5.57 Å and in all at 5.63 Å. The real crystal's pattern can be another.", "It is an altermagnet, of d-wave type. No translation or inversion takes one spin's atoms to the other's, but a glide reflection does. So the two spins' bands are split, with a sign that changes across two surfaces through Γ. Of the orders that were searched, the best that isn't an altermagnet lies 4.8 meV per Ni higher. That compares the best order of each sort on the structure and k-points of the search's rougher runs, and so leaves out what each gains by relaxing. An order that alternates from cell to cell is no altermagnet. For each of the 7 distinct ways to double the cell, the one that is most like this order was also run, with no atom moved from this order's own relaxed structure. The lowest of those, which alternates across the (110) planes, lies 4.7 meV per Ni higher. The energy that is given for the best other order counts the lowest of the doubled cells too.", "The splittings leave out spin–orbit coupling, and are between each band and the same band of the other spin at its k-point. A mean splitting is over a mesh of 1,009 k-points that is skewed to keep off the planes where symmetry allows no splitting. The largest splitting found in the top 1 eV of the filled states is 0.17 eV, between −0.85 and −0.68 eV from the valence top, at a point near k = (0.15, 0.24, 0.23). Bands are paired in order of energy, which understates a splitting where they cross. Here k is in the reciprocal axes of the conventional cell.", "Its class and wave type belong to the distorted crystal, and can be others in space group P2_1/c, with which the relaxation began.", "The remaining notes are on the crystal's structure and ground state.", "The crystal's relaxation began in space group P2_1/c with 20 atoms in the primitive cell, and didn't keep that symmetry.", "Against the structure on which the magnetic orders were first compared, the lowest one's relaxation shifts atoms by up to 0.21 Å."]}, "run_times": {"this_property": ["r²SCAN+U single point with band energies (20 atoms, 150 k-points, bands at 504 k-points, spin-polarised): 1.8 min on 16 vCPUs (AMD EPYC).", "r²SCAN+U single point, 8 runs (spin-polarised): from 21 s to 50 s (both of those: 40 atoms, 48 k-points) on 16 vCPUs (AMD EPYC), summing to 5.0 min.", "Together these used 1.8 vCPU-hours."]}}